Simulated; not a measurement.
{"formula": "BaCaAu4In2", "space_group": "R-3m", "property": "optical response and colour of a metal", "method": {"name": "r²SCAN", "program": "dft", "known_error": "In our tests on 21 metals, its reflectance near 633 nm missed the measured one by 4 percentage points in the median, but by 19 to 28 in copper, TiN and AuAl₂, and in an earlier test by 38 in VN."}, "notes": ["The spectrum is that of independent particles, without local fields or spin–orbit coupling. The free electrons' damping isn't calculated, but taken as 0.1 eV. The transitions between bands are smeared by 0.1 eV, and their lifetimes, which would smooth peaks and dips, are left out.", "A reflectance is a flat surface's at normal incidence, and the colour is that of its mirror reflection in daylight. They and ε are means over polarisations. The film is free-standing and has that mean ε, and the sunlight is AM1.5G. The sphere is far smaller than the wavelength, and a value for a range is a mean over photon energy. The dip is the lowest clear local minimum from 390 to 750 nm, and its place is only rough.", "r²SCAN puts the filled d bands of Au too high, so any transitions from them begin too low, in a true metal by some tenths of an eV.", "The lowest plasmon is taken as the first energy at which ε₁ rises through zero with an ε₂ under 2, or under 5 if that zero is sharp. The strongest peak of energy loss can lie far higher. Over 8 eV ε₁ often grazes zero, so the plasmon can be many eV wide, and another zero could have counted. Its energy hasn't been tested against measurement."], "structure": {"cell": {"a": 4.777, "c": 30.369}, "sites": [["Ba", "3a", 0, 0, 0], ["Ca", "3b", 0, 0, 0.5], ["Au", "6c", 0, 0, 0.1155], ["Au", "6c", 0, 0, 0.4011], ["In", "6c", 0, 0, 0.2394]], "relaxed_in": "r²SCAN", "starting_structure": "a calculated one from the Alexandria database"}, "values": {"unscreened_plasma_energy_of_free_electrons_eV": 5.51, "least_unscreened_plasma_energy_over_polarisations_eV": 2.98, "polarisation_of_plasmon_and_onset": "across c", "lowest_plasmon_eV": 8.39, "interband_onset_eV": null, "reflectance_percent": {"450 nm": 43, "550 nm": 66, "633 nm": 69, "650 nm": 70}, "permittivity_at_633_nm": {"ε1": -11, "ε2": 9.0}, "dip_in_reflectance": {"wavelength_nm": 420, "reflectance_percent": 35}, "interband_ε2": {"0.5 eV": 69, "0.75 eV": 34, "1 eV": 22, "1.25 eV": 16, "1.5 eV": 17, "2 eV": 8.2, "3 eV": 7.3, "5 eV": 5.1}, "plasmonic_quality_−ε1/ε2_at_633_nm": 1.2, "colour_CIELAB": {"L*": 85, "a*": -5, "b*": 19, "C*": 19}, "sunlight_absorbed_by_an_opaque_piece_percent": 32, "daylight_through_a_10_nm_film_percent": 47, "width_of_hyperbolic_range_eV": 0.0, "absorption_of_a_small_sphere_in_water_um2_per_um3": {"400 to 700 nm": 31, "700 to 1350 nm": 4.5}, "mean_interband_ε2_from_800_to_2500_nm": 27}, "ground_state": {"method": "r²SCAN", "program": "dft", "energy_above_hull_meV_per_atom": 75, "magnetic_order": "none"}, "notes_on_the_results": {"notes": ["The free electrons' plasma energy is 5.51 eV (6.4 across c and 3.0 along c). The plasmon is given for light polarised across c, where the crystal conducts best. With the transitions between bands, the lowest plasmon lies at 8.39 eV, where that polarisation's ε₁ rises through zero and ε₂, with the free electrons' part, is 1.9.", "Up to 8 eV, the mean ε₂ of the transitions between bands has a local peak of 9.5 at 3.2 eV. For light polarised across c, the ε₂ of the transitions between bands is already over 1 at 0.3 eV, the lowest energy that is looked at, so no onset is given. A clear window, in which it stays under 1 just above the plasmon, is looked for only where the plasmon lies under 5 eV.", "At 633 nm, by axis, ε is −15 + 8.1i across c and −2.6 + 11i along c. Depending on the polarisation, it reflects 79% across c and 49% along c, a contrast of 31 points by the unrounded values.", "Between 0.5 and 5 eV, a small sphere of it in water absorbs with its most prominent peak at 2.68 eV, where its cross-section for each volume is 66 μm² per μm³ and ε is −3.7 + 3.3i for the polarisation that absorbs most. By 5 eV that cross-section has risen further, to 79. The sphere's plasmon needs ε₁ near −3.5 and a small ε₂.", "From 4.27 eV to 7.48 eV, ε₁ is negative for one polarisation and positive for another, and that is the widest of several such stretches. But to count as hyperbolic it has to be larger in size than ε₂ in both, and no such range is 0.05 eV wide. Within that stretch it comes nearest at 5.84 eV, where ε is −1.8 + 3.7i across c and 0.92 + 4.2i along c."]}, "run_times": {"this_property": ["r²SCAN single point with independent-particle optics (8 atoms, 392 k-points, 129 bands, k·p interpolation between the k-points): 1.7 min on 4 vCPUs (AMD EPYC)."]}}